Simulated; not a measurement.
{"formula": "Sc5S6", "space_group": "C2/m", "property": "dilute substitutional solute", "of": {"solute": "Rh"}, "method": {"name": "r²SCAN supercell, relaxed in a fixed cell and corrected for its strain", "program": "dft", "known_error": "In pure non-magnetic metals, plain r²SCAN missed 22 measured heats of solution by 0.13 eV on average and up to 0.5, 32 changes of volume by 0.6 Å³ and up to 3.8, with transition metals' the worst, and 18 bindings with a vacancy by 0.07 eV and up to 0.2, and all three heats at saturation were 0.3 to 0.7 eV too high; no compound was checked."}, "notes": ["One atom of Rh took the place of one of S or Sc in a supercell of 55 atoms that repeats every 10.4 Å, and the atoms were relaxed in the fixed cell. Each of five unlike sites was calculated.", "An element's sites are numbered in the order in which the structure lists them."], "structure": {"cell": {"a": 6.364, "b": 11.001, "c": 6.349, "beta": 109.54}, "sites": [["Sc", "2a", 0, 0, 0], ["Sc", "4g", 0, 0.3371, 0], ["Sc", "4h", 0, 0.1655, 0.5], ["S", "4i", 0.2494, 0, 0.7471], ["S", "8j", 0.2488, 0.1674, 0.2485]], "relaxed_in": "r²SCAN", "starting_structure": "a calculated one from the Alexandria database"}, "values": {"replaces": "S", "site": ["S", "4i", 0.2494, 0, 0.7471], "heat_of_solution_from_its_element_eV": 0.52, "chemical_potential_of_the_replaced_atom_for_that_heat_from_its_element_eV": -3.11, "replaces_at_saturation": "Sc", "site_at_saturation": ["Sc", "4g", 0, 0.3371, 0], "heat_of_solution_at_saturation_eV": 1.38, "change_of_volume_Å3_per_solute_atom": -3.0}, "ground_state": {"method": "r²SCAN", "program": "dft", "energy_above_hull_meV_per_atom": 0, "magnetic_order": "none"}, "notes_on_the_results": {"notes": ["Its heat of solution on S1 is 0.52 eV, counted from fcc Rh (space group Fm-3m). That is for the growth of the host that favours the solute most, with a chemical potential, counted from the element at 0 K, of −3.11 eV for S, in equilibrium with solid ScS (structure by analogy). The heat would be 0.54 eV on S2, 1.22 eV on Sc2, 1.38 eV on Sc3 and 1.91 eV on Sc1, in the growth that favours each. So those differences needn't be site preferences. The Rh prefers the site of S1 to that of Sc2 by 1.68 eV where the host is grown poorest in S, and the site of Sc2 to that of S1 by 0.11 eV where it is poorest in Sc. At saturation the heat on Sc2 is 1.38 eV, with chemical potentials, counted from the elements at 0 K, of −0.16 eV for Rh and −2.12 eV for Sc, in equilibrium with solid Sc₃S₄ (structure by analogy) and solid ScRh₃ from the Materials Project. That heat depends on how stable solid Sc₃S₄ really is, for which only a predicted structure was used. The higher the heat at saturation, the less dissolves.", "With the Rh on S1, relaxing moves the nearest atoms: 5 Sc by 0.08 Å inwards on average. The Rh ends 0.74 Å off the site, and as nearest neighbours has 4 Sc at 2.63 Å and 2 S at 3.14 Å. By the cell's stress and the host's bulk modulus, each atom of Rh would shrink the crystal by 3.0 Å³, or 16% of a mean atom's volume. The Rh has next to no moment.", "On S2 the Rh would change the volume by −3.4 Å³, ends 0.76 Å off the site, has next to no moment, and has 4 Sc at 2.60 to 2.65 Å and 1 S at 3.12 Å. On Sc2 it would change the volume by +5.8 Å³, ends 1.14 Å off the site, has next to no moment, and has 3 S at 2.30 to 2.43 Å and 1 Sc at 2.62 Å. On Sc3 it would change the volume by +8.1 Å³, ends 1.08 Å off the site, has next to no moment, and has 3 S at 2.24 to 2.34 Å and 1 Sc at 2.67 Å. On Sc1 it would change the volume by +0.3 Å³, has a moment of 1.37 μB, and has 6 S at 2.58 to 2.63 Å.", "No site between the atoms was calculated. Each cell was relaxed again after the Rh had been pushed 0.3 Å off its place, so that no symmetry could hold it. That lowered the cell's energy by 0.05 eV for the lone Rh on Sc2 and 0.19 eV for the lone Rh on Sc3, and the results above are for those forms. A lower form may still have been missed. Zero-point motion and the entropy of vibrations are left out."]}, "run_times": {"this_property": ["Choice of a supercell: 3 s on 16 vCPUs (AMD EPYC).", "r²SCAN single point, 17 runs: from 17 s (11 atoms, 720 k-points) to 6.7 min (55 atoms, 144 k-points, spin-polarised) on 16 vCPUs (Intel Xeon), summing to 38 min.", "r²SCAN relaxation in a fixed cell, 18 runs (55 atoms, 18 k-points): from 33 s (4 steps) to 3.4 min (spin-polarised, 6 steps) on 16 vCPUs, summing to 25 min.", "Together these used 17 vCPU-hours.", "Its runs, timed or not, include those on the perfect crystal, but not any shared ones behind its elements' energies and its competing phases."]}}